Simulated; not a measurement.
{"material": "amorphous Si₇₃P₁₆B₁₁ oxide", "nominal_atomic_percent": {"B": 3.64, "O": 66.94, "P": 5.29, "Si": 24.13}, "how_its_cells_were_made": "The learned potential PET-MAD-S 1.6 cooled 6 melts of about 100 atoms (starting temperature 4500 K) at 120 K/ps, with its pressure corrected to DFT's, to 45% of their starting temperature, and then to 300 K in a few ps. VASP, in r²SCAN+rVV10 without spin, then relaxed each glass's atoms and volume at 0 K. Springs kept the hot anions from pairing. So fast a quench leaves more disorder than a real glass has, and the composition may really crystallise or unmix.", "cell": "Number 6 of 6. One cell's values scatter about the glass's.", "atoms_in_the_cell": {"B": 4, "O": 69, "P": 6, "Si": 24}, "structure": {"method": "A learned potential's quench, last relaxed in r²SCAN+rVV10 by our DFT code.", "cubic_cell_side_angstrom": 11.409, "positions_angstrom": {"B": [[0.18, 0.25, 3.02], [0.47, 4.27, 7.76], [2.16, 5.54, 0.09], [8.26, 10.49, 11.11]], "O": [[2.79, 6.59, 0.71], [10.98, 11.08, 4.11], [7.18, 6.74, 9.88], [11.39, 3.1, 8.14], [4.34, 2.66, 11.39], [10.24, 0.88, 7.53], [4.75, 2.21, 6.51], [5.24, 0.13, 11.41], [6.29, 1.08, 9.28], [5.39, 8.55, 3.82], [0.4, 4.81, 6.48], [4.18, 3.45, 8.86], [10.82, 0.47, 1.89], [9.94, 7.71, 5.89], [10.64, 3.45, 11.34], [7.21, 4.14, 2.72], [9.57, 7.5, 9.25], [4.48, 4.76, 6.62], [2.73, 6.62, 7.19], [11.31, 9.92, 6.66], [1.89, 7.33, 9.59], [2.44, 9.03, 11.18], [6.58, 3.72, 7.77], [8.44, 0.12, 0.56], [7.11, 10.32, 10.36], [0.77, 5.46, 0.22], [2.77, 4.61, 10.76], [3.64, 1.4, 4.49], [6.29, 2.0, 1.55], [9.22, 2.41, 9.48], [0.2, 9.17, 9.94], [3.07, 0.67, 9.09], [9.26, 9.55, 10.96], [0.34, 7.53, 7.63], [2.93, 7.67, 3.5], [5.34, 5.02, 10.66], [9.26, 9.06, 3.8], [1.07, 8.08, 5.18], [3.42, 10.32, 3.57], [9.25, 5.04, 9.86], [10.97, 4.64, 4.22], [0.37, 6.84, 3.0], [4.89, 10.31, 9.28], [1.02, 5.13, 8.67], [5.23, 3.33, 4.32], [8.24, 5.74, 7.6], [1.5, 0.57, 3.04], [2.39, 9.63, 8.74], [8.54, 0.0, 3.2], [9.19, 6.47, 3.63], [4.98, 7.29, 6.04], [3.85, 10.66, 6.97], [9.0, 10.74, 5.82], [7.42, 7.63, 5.16], [9.05, 3.24, 6.99], [4.83, 7.64, 10.79], [4.17, 8.78, 1.58], [8.89, 2.24, 2.02], [7.91, 3.6, 0.14], [10.27, 5.07, 1.7], [1.86, 5.53, 4.64], [0.94, 3.53, 1.84], [9.48, 9.98, 8.42], [4.98, 6.49, 8.51], [5.79, 5.92, 3.95], [3.85, 0.98, 1.95], [6.17, 1.02, 4.75], [7.43, 4.47, 5.37], [1.41, 3.01, 4.98]], "P": [[3.6, 10.91, 8.38], [1.71, 8.86, 9.84], [5.04, 1.89, 5.0], [0.87, 4.35, 5.04], [5.9, 11.29, 10.01], [0.04, 4.28, 0.97]], "Si": [[4.19, 3.9, 10.41], [1.5, 6.58, 8.18], [5.9, 7.33, 4.73], [10.0, 10.77, 7.1], [7.53, 3.01, 1.61], [4.31, 6.29, 7.08], [7.83, 4.3, 6.93], [11.37, 8.34, 6.3], [5.6, 6.47, 9.98], [3.6, 7.95, 0.36], [9.43, 10.6, 4.26], [8.93, 7.72, 4.63], [3.96, 8.88, 3.17], [4.92, 1.47, 0.88], [6.42, 4.43, 4.1], [10.55, 5.78, 3.13], [1.58, 7.05, 4.07], [9.95, 9.02, 9.61], [3.08, 0.47, 3.27], [5.0, 3.48, 7.48], [9.94, 2.38, 8.02], [9.2, 0.67, 1.89], [8.53, 6.27, 9.12], [9.2, 3.6, 10.58]]}}, "density": {"method": "The volume that VASP's r²SCAN+rVV10 gave after the learned potential's quench.", "known_error": "It was 4% from the measured density (root mean square) in 45 oxide glasses and dense films.", "g_per_cm3": 2.24}, "thermal_conductivity": {"method": "Calculated by the harmonic theory of Allen and Feldman, in r²SCAN+rVV10 without spin, by our plane-wave PAW DFT code. That relaxed the cell's atoms again at its volume, to 0.003 eV/Å, and found its force constants by perturbation theory, at 500 eV and Γ. They were interpolated to 4×4×4 wavevectors, with the long-ranged forces of the Born charges. A mode's diffusivity sums its couplings to the others by the heat flux, and we gave that sum's delta function a Gaussian's standard deviation of 1.5 meV, which is four spacings of the lower half of the modes. The modes have Bose–Einstein statistics, and the structure is frozen at every temperature. Anharmonicity, the long free paths of sound waves, any electrons' heat and a film's interfaces are left out.", "known_error": "It usually reads low, and it failed its check on films. For about 55 bulk oxide glasses at room temperature, it gave a median 0.8 of the measured value, and 0.65 to 1.1 for eight in ten. About a quarter of those were measured as diffusivities, which we multiplied by our own heat capacities. For 19 oxide and nitride films the median was 0.8 too, but that range was 0.5 to 1.6, and it predicted the changes between one laboratory's films no better than assuming none. In–Zn and In–Ga–Zn oxides read 0.45 to 0.75, and no oxide of Hf or Zr could be checked. Other temperatures are nearly unchecked, and the cold values can be much lower still, as Si₃N₄'s was at 100 K.", "at_300_k_w_per_m_k": 0.816, "along_x_y_and_z_at_300_k_w_per_m_k": [0.853, 0.799, 0.795], "by_temperature_w_per_m_k": {"100 K": 0.416, "150 K": 0.569, "200 K": 0.677, "250 K": 0.756, "300 K": 0.816, "400 K": 0.899, "500 K": 0.952, "600 K": 0.988}}, "dielectric_response": {"method": "Perturbation theory in r²SCAN+rVV10 by our DFT code, on a shifted 2×2×2 mesh, with the ions' part from the harmonic modes at Γ. One soft mode can dominate that part in a cell.", "known_error": "These weren't themselves checked against measurements. In 356 oxide cells both constants were a median 2% above those of a method in VASP, whose static constant erred by about 25% against measured oxides. That one was 1.6 to 1.8 times too high for five of nine films with much La or Zr, and only 0.4 to 0.6 of the four highest measured constants, those of Nb₂O₅, SrTa₂O₆, LaLuO₃ and a bismuth borate.", "electronic_dielectric_constant": 2.17, "static_dielectric_constant": 4.02, "mean_born_charges_e": {"B": 2.3, "O": -1.56, "P": 3.31, "Si": 3.28}}, "run_times": ["r²SCAN+rVV10 relaxation, perturbation theory with a field and Allen–Feldman sums in our DFT code (103 atoms): 416 s on 16 vCPUs (AMD EPYC)."]}